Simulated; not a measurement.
{"formula": "NbV2C2", "space_group": "R-3m", "property": "orbital make-up of the electronic states", "method": {"name": "r²SCAN, with Löwdin's projections of the states", "program": "our DFT code", "known_error": "In our tests on 61 crystals, our DFT code and VASP agreed within 0.05 eV on a centre and 1 point on a share nine times in ten, but another choice of orbitals often changes a share by 10 to 60% of itself, and typically moves a centre by 0.1 eV, or by 0.3 for an early metal's d and 0.7 for a metal's p."}, "notes": ["Our DFT code projects the states on free atoms' orbitals, made orthogonal by Löwdin's method, and our own script averages over energy, so counts and shares are approximate.", "A shell's centre is the mean energy of the middle 80% of its filled states, over all its element's atoms, and its marks are the means around their 10% and 90% points. Its count includes its share of the bonds, so a formally empty shell has one too.", "Energies are from the Fermi level, and states are counted down to −17 eV. A shell may have gaps between its marks, so its centre is a mean and needn't be a level. Weight in a distant band can pull a mark far out, and the centre too.", "Densities of states are of both spins, and are converged to about 5%, except beside narrow peaks and in dips. Those at the Fermi level are averaged over about 0.1 eV, so beside a steep edge they take in its tail.", "The rest of the states lies in shells that aren't named, such as most elements' outer s, or in no orbital, as between the atoms. Most metals' empty p shells aren't projected on, so their neighbours' counts and shares take in part of that weight."], "values": {"filled_shells": {"Nb 4d": {"electrons_per_atom": 4.0, "centre_eV": null, "lower_mark_eV": null, "upper_mark_eV": -1.2}, "V 3d": {"electrons_per_atom": 3.8, "centre_eV": -2.56, "lower_mark_eV": -6.0, "upper_mark_eV": -0.6}, "C 2p": {"electrons_per_atom": 3.3, "centre_eV": -4.67, "lower_mark_eV": -6.3, "upper_mark_eV": -3.1}}, "states_at_the_fermi_level_per_eV_per_atom": 0.49, "mean_states_per_eV_per_atom_in_ranges_from_the_fermi_level": {"−1.5 to 0 eV": 0.44, "−0.3 to 0 eV": 0.36, "0 to 0.3 eV": 0.66, "0 to 1.5 eV": 0.8}, "shares_at_the_fermi_level_percent": {"V 3d": 76, "Nb 4d": 13, "C 2p": 8, "the rest": 3}, "states_at_the_fermi_level_per_eV_per_atom_of_its_element": {"Nb 4d": 0.33, "V 3d": 0.93, "C 2p": 0.096}}, "structure": {"cell": {"a": 3.022, "c": 21.097}, "sites": [["Nb", "3a", 0, 0, 0], ["V", "6c", 0, 0, 0.2196], ["C", "6c", 0, 0, 0.3995]], "relaxed_in": "r²SCAN", "starting_structure": "a calculated one from the Alexandria database"}, "ground_state": {"method": "r²SCAN", "program": "our DFT code", "energy_above_hull_meV_per_atom": 63, "magnetic_order": "none"}, "notes_on_the_results": {"notes": ["Part of Nb 4d lies far down, among the s bands, which pull its lower mark down to −10.4 eV, and can pull its centre too, which comes out at −4.51 eV, so neither is given as a value.", "Within 1.5 eV of the Fermi level the density of states, per eV and atom and averaged over about 0.1 eV, is highest (1.03) at the upper end of that range. Within 1.5 eV of the Fermi level it is lowest (0.27) at −0.60 eV."]}, "run_times": {"this_property": ["Our DFT code, r²SCAN single point with density of states (5 atoms, 14×14×14 k-mesh, 25×25×25 k-mesh for the density of states): 21 s on 16 vCPUs (AMD EPYC)."]}}